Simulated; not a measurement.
{"formula": "Li3USn2S6", "space_group": "C2/m", "property": "altermagnetism and spin splitting", "method": {"name": "r²SCAN", "program": "dft", "known_error": "Its classing of a given order agreed with a second analysis for all 137 antiferromagnets in our tests, so it is as sure as the calculated order and structure."}, "notes": ["These values belong to the calculated collinear order, which may well not be the real one, and another order would have others.", "In the calculated order, spins are opposed in all of the U–U pairs at 6.47 Å and in none at 6.96 Å. The real crystal's pattern can be another.", "The values leave out spin–orbit coupling.", "The remaining notes are on the crystal's structure and ground state.", "A partly filled 5f shell has several states in r²SCAN, and a calculation can end in one that is up to 0.1 eV per atom above the lowest, with another gap and another ranking of the magnetic orders.", "The moments on uranium are the spins alone, without the orbital moment, which opposes the spin and is usually as large or larger. The real moments on uranium, and their order, may be quite different, or they may vanish.", "r²SCAN puts the filled 5f levels of uranium too high and the empty ones too low, so the real gap may be much wider than r²SCAN's.", "With spin–orbit coupling a gap in r²SCAN is usually too narrow, so it needn't be nearer the real one than the gap without.", "r²SCAN can choose the wrong magnetic order, or give one to a crystal that really has none."], "values": {"is_altermagnet": false, "largest_spin_moment_within_a_sphere_μB": 1.23}, "structure": {"cell": {"a": 6.962, "b": 12.268, "c": 6.469, "beta": 110.17}, "sites": [["Li", "2a", 0, 0, 0], ["Li", "4g", 0, 0.3548, 0], ["U", "2d", 0, 0.5, 0.5], ["Sn", "4h", 0, 0.1702, 0.5], ["S", "4i", 0.2649, 0, 0.7418], ["S", "8j", 0.2325, 0.3473, 0.7518]], "relaxed_in": "r²SCAN", "starting_structure": "a calculated one from the Alexandria database"}, "ground_state": {"method": "r²SCAN", "program": "dft", "energy_above_hull_meV_per_atom": 49, "magnetic_order": "antiferromagnetic"}, "notes_on_the_results": {"notes": ["It isn't an altermagnet, since a translation takes one spin's atoms to the other's, which makes the two spins' bands the same at every k-point. None of the orders that were searched is one."]}}